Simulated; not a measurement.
{"formula": "Tl2Pb3Br8", "space_group": "C2/m", "property": "band gap", "method": {"name": "HSE06, without phonons or spin–orbit coupling, but for the values that name the coupling", "program": "dft", "known_error": "In our tests on ten halides of Tl or Pb, HSE06 without spin–orbit coupling missed the measured gap by 0.3 eV on average, either way."}, "notes": ["The change that spin–orbit coupling makes to the gap is from HSE06 made self-consistent with it.", "In our tests on five halides of Tl or Pb, HSE06's gap with the coupling was 0.4 to 1.0 eV narrower than the measured one.", "Coordinates of k are in the reciprocal axes of the conventional cell."], "values": {"band_gap_eV": 3.39, "gap_type": "indirect", "valence_top_at": "Γ", "conduction_bottom_at": "zone-boundary point k = (1, 0, 0)", "least_direct_gap_eV": 3.49, "least_direct_gap_at": "Γ", "band_gap_with_spin_orbit_eV": 2.98, "gap_type_with_spin_orbit": "indirect, but nearly direct", "least_direct_gap_with_spin_orbit_eV": 3.0}, "structure": {"cell": {"a": 16.025, "b": 8.699, "c": 7.602, "beta": 108.37}, "sites": [["Tl", "4i", 0.2626, 0, 0.8338], ["Pb", "2a", 0, 0, 0], ["Pb", "4h", 0, 0.2594, 0.5], ["Br", "4i", 0.1146, 0, 0.4033], ["Br", "4i", 0.3807, 0, 0.5533], ["Br", "8j", 0.1125, 0.2423, 0.9024]], "relaxed_in": "r²SCAN+rVV10", "starting_structure": "a calculated one from the Open Quantum Materials Database"}, "ground_state": {"method": "r²SCAN+rVV10", "program": "dft", "energy_above_hull_meV_per_atom": 69, "band_gap_eV": 2.97, "band_gap_with_spin_orbit_eV": 2.57, "magnetic_order": "none"}, "run_times": {"this_property": ["HSE06 single point with band energies (13 atoms, 24 k-points, bands at 4 k-points): 21 s on 16 vCPUs (AMD EPYC).", "HSE06 single point (13 atoms, 8 k-points): 9 s on 16 vCPUs (AMD EPYC).", "HSE06+SOC single point (13 atoms, 8 k-points): 52 s on 16 vCPUs (AMD EPYC).", "Together these used 22 vCPU-minutes."]}}